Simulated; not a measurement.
{"series": "H2* → 2 H* on Ru(0001)", "what_changes": "the layer that covers the face", "about": "These values are gathered from the members' own records, and the series may have further members that aren't given here. A pair of members is compared in the methods that have both. The methods disagree on it if two put it in opposite orders, each by more than any stated margin, and it's otherwise too close to tell if one is within that margin. Signs are counted likewise. A percentage is null where the mean size is within the margin. Agreement between methods doesn't show that they're right.", "quantities": [{"quantity": "the top above the free molecule, in eV", "methods_and_checks": ["Plane-wave PAW DFT. rev-vdW-DF2 made the structures and vibrations, from starts that learned potentials proposed, and r²SCAN+rVV10, optB88-vdW and RPBE are single points on those structures. optB88-vdW is close kin to rev-vdW-DF2, so their agreement shows little. RPBE has no dispersion, so it binds large fragments too weakly, to the slab and to each other. A star marks what is adsorbed. Energies are electronic, with no zero-point energy unless they say so. PET-MAD ran with D3 dispersion. A covered cell keeps its whole layer, and no barrier to getting through that is counted. Against 15 barriers of small molecules on Ru, Rh, Ir and NiAl, derived from measurements (three are those of functionals that match molecular beams, one of them RPBE), the mean absolute error was 0.41 eV (46% of the mean size) in rev-vdW-DF2, 0.50 (55%) in r²SCAN+rVV10, 0.35 (39%) in optB88-vdW and 0.16 (18%) in RPBE. On average rev-vdW-DF2 put the 7 from the gas 0.56 eV (77%) too low, the 5 splittings on the surface 0.29 eV (31%) too low and the 3 recombinations 0.28 eV (22%) too high. In rev-vdW-DF2, 29 differences between them of over 0.2 eV (0.87 on average) were 58% off, and 86% had the right sign. So rev-vdW-DF2 missed our pass mark (0.2 eV and 25%, with differences under 50% off and 85% right in sign). RPBE met it. Trends between faces are barely tested. No measured case had a halogen, a precursor or a large ligand, or was on Mo or a silicide. That check is of clean faces. Among spectators only two values were checked, water's binding among O on Ru and CO's barrier to burning among O on Rh (with 0.44 of a layer, against the measured 0.5), and the mean absolute error was 0.18 eV (20% of the mean size) in rev-vdW-DF2, 0.33 (37%) in r²SCAN+rVV10, 0.18 (21%) in optB88-vdW and 0.27 (30%) in RPBE. These are too few for a pass."], "members": [{"member": "none", "rev-vdW-DF2": -0.49, "r²SCAN+rVV10": -0.67, "optB88-vdW": -0.39, "RPBE": -0.25}, {"member": "cymene*, 1 in the cell, or 0.6 a nm² (cymene is p-cymene, C10H14)", "note": "Its own record lists doubts.", "rev-vdW-DF2": -0.47, "r²SCAN+rVV10": -0.65, "optB88-vdW": -0.38, "RPBE": -0.21}, {"member": "(Cp)*, 2 in the cell, or 1.3 a nm² (Cp is cyclopentadienyl, C5H5)", "note": "Its own record lists doubts.", "rev-vdW-DF2": -0.47, "r²SCAN+rVV10": -0.64, "optB88-vdW": -0.37, "RPBE": -0.2}, {"member": "(EtCp)*, 2 in the cell, or 1.3 a nm² (EtCp is ethylcyclopentadienyl, C7H9)", "note": "Its own record lists doubts.", "rev-vdW-DF2": -0.44, "r²SCAN+rVV10": -0.64, "optB88-vdW": -0.36, "RPBE": -0.05}, {"member": "PhEt*, 2 in the cell, or 1.3 a nm² (PhEt is ethylbenzene, C8H10)", "note": "Its own record lists doubts.", "rev-vdW-DF2": -0.42, "r²SCAN+rVV10": -0.61, "optB88-vdW": -0.33, "RPBE": -0.04}, {"member": "chd*, 2 in the cell, or 1.3 a nm² (chd is 1,3-cyclohexadiene, C6H8)", "note": "Its own record lists doubts.", "rev-vdW-DF2": -0.4, "r²SCAN+rVV10": -0.47, "optB88-vdW": -0.37, "RPBE": -0.13}, {"member": "cymene*, 2 in the cell, or 1.3 a nm² (cymene is p-cymene, C10H14)", "note": "Its own record lists doubts.", "rev-vdW-DF2": -0.46, "r²SCAN+rVV10": -0.64, "optB88-vdW": -0.37, "RPBE": -0.21}, {"member": "dmbd*, 2 in the cell, or 1.3 a nm² (dmbd is 2,3-dimethylbutadiene, C6H10)", "note": "Its own record lists doubts.", "rev-vdW-DF2": -0.46, "r²SCAN+rVV10": -0.61, "RPBE": -0.22}, {"member": "dmpd*, 2 in the cell, or 1.3 a nm² (dmpd is 2,4-dimethylpentadienyl, C7H11)", "note": "Its own record lists doubts.", "rev-vdW-DF2": -0.42, "r²SCAN+rVV10": -0.61, "optB88-vdW": -0.3, "RPBE": -0.16}, {"member": "Me-amd*, 3 in the cell, or 1.9 a nm² (Me-amd is N,N'-dimethylacetamidinate, C4H9N2)", "note": "Its own record lists doubts.", "rev-vdW-DF2": -0.36, "r²SCAN+rVV10": -0.47, "optB88-vdW": -0.37, "RPBE": -0.28}, {"member": "PhEt*, 3 in the cell, or 1.9 a nm² (PhEt is ethylbenzene, C8H10)", "note": "Its own record lists doubts.", "rev-vdW-DF2": -0.34, "r²SCAN+rVV10": -0.52, "optB88-vdW": -0.24, "RPBE": 0.18}, {"member": "acac*, 3 in the cell, or 1.9 a nm² (acac is acetylacetonate, C5H7O2)", "note": "Its own record lists doubts.", "rev-vdW-DF2": -0.3, "r²SCAN+rVV10": -0.37, "RPBE": -0.06}, {"member": "cod*, 3 in the cell, or 1.9 a nm² (cod is 1,5-cyclooctadiene, C8H12)", "note": "On the lowest proposed path DFT found no saddle, and its start relaxed straight to the products. Its own record lists doubts.", "r²SCAN+rVV10": -0.4, "optB88-vdW": -0.07, "RPBE": -0.07}, {"member": "dmbd*, 3 in the cell, or 1.9 a nm² (dmbd is 2,3-dimethylbutadiene, C6H10)", "note": "Its own record lists doubts.", "rev-vdW-DF2": -0.47, "r²SCAN+rVV10": -0.63, "RPBE": -0.14}, {"member": "dmpd*, 3 in the cell, or 1.9 a nm² (dmpd is 2,4-dimethylpentadienyl, C7H11)", "note": "Its own record lists doubts.", "rev-vdW-DF2": -0.22, "r²SCAN+rVV10": -0.33, "optB88-vdW": -0.17, "RPBE": 0.03}, {"member": "hfac*, 3 in the cell, or 1.9 a nm² (hfac is hexafluoroacetylacetonate, C5HO2F6)", "rev-vdW-DF2": -0.49, "r²SCAN+rVV10": -0.66, "optB88-vdW": -0.39, "RPBE": -0.15}, {"member": "CH2CHCHCH2*, 2 in the cell, or 2.0 a nm²", "note": "Its own record lists doubts.", "rev-vdW-DF2": -0.37, "r²SCAN+rVV10": -0.51, "optB88-vdW": -0.32, "RPBE": -0.17}, {"member": "tmm*, 2 in the cell, or 2.0 a nm² (tmm is trimethylenemethane, C4H6)", "note": "Its own record lists doubts.", "rev-vdW-DF2": -0.42, "r²SCAN+rVV10": -0.58, "optB88-vdW": -0.34, "RPBE": -0.18}, {"member": "(Cp)*, 4 in the cell, or 2.5 a nm² (Cp is cyclopentadienyl, C5H5)", "note": "The H–H distance is already 1.00 Å in the minimum before this saddle, which is past what counts as a bond. Its own record lists doubts.", "rev-vdW-DF2": -0.45, "r²SCAN+rVV10": -0.64, "optB88-vdW": -0.37, "RPBE": -0.23}, {"member": "(EtCp)*, 4 in the cell, or 2.5 a nm² (EtCp is ethylcyclopentadienyl, C7H9)", "note": "In DFT a rough band between a minimum of the reactants and one of the products showed no saddle above both, so the top is the highest minimum on it. Its own record lists doubts.", "r²SCAN+rVV10": -0.45, "optB88-vdW": -0.22, "RPBE": 0.07}, {"member": "(MeCp)*, 4 in the cell, or 2.5 a nm² (MeCp is methylcyclopentadienyl, C6H7)", "note": "Its own record lists doubts.", "rev-vdW-DF2": -0.36, "r²SCAN+rVV10": -0.53, "optB88-vdW": -0.26, "RPBE": -0.01}, {"member": "acac*, 4 in the cell, or 2.5 a nm² (acac is acetylacetonate, C5H7O2)", "note": "Its own record lists doubts.", "rev-vdW-DF2": -0.47, "r²SCAN+rVV10": -0.56, "optB88-vdW": -0.43, "RPBE": -0.45}, {"member": "chd*, 4 in the cell, or 2.5 a nm² (chd is 1,3-cyclohexadiene, C6H8)", "note": "Its own record lists doubts.", "r²SCAN+rVV10": -0.42, "optB88-vdW": -0.17, "RPBE": 0.02}, {"member": "CH2CHCH2*, 3 in the cell, or 2.9 a nm²", "note": "Its own record lists doubts.", "rev-vdW-DF2": -0.41, "r²SCAN+rVV10": -0.59, "optB88-vdW": -0.31, "RPBE": -0.04}, {"member": "PF3*, 3 in the cell, or 2.9 a nm²", "note": "Its own record lists doubts.", "rev-vdW-DF2": -0.49, "r²SCAN+rVV10": -0.67, "optB88-vdW": -0.4, "RPBE": -0.23}, {"member": "tmm*, 3 in the cell, or 2.9 a nm² (tmm is trimethylenemethane, C4H6)", "note": "Its own record lists doubts.", "rev-vdW-DF2": -0.25, "r²SCAN+rVV10": -0.4, "optB88-vdW": -0.14, "RPBE": 0.15}, {"member": "Me-amd*, 5 in the cell, or 3.1 a nm² (Me-amd is N,N'-dimethylacetamidinate, C4H9N2)", "note": "In DFT a rough band between a minimum of the reactants and one of the products showed no saddle above both, so the top is the highest minimum on it. Its own record lists doubts.", "rev-vdW-DF2": -0.3, "r²SCAN+rVV10": -0.46, "optB88-vdW": -0.22, "RPBE": 0.03}, {"member": "C2H5*, 4 in the cell, or 3.9 a nm²", "note": "Its own record lists doubts.", "rev-vdW-DF2": -0.24, "r²SCAN+rVV10": -0.41, "optB88-vdW": -0.23, "RPBE": 0.01}, {"member": "C2H5*, 6 in the cell, or 5.9 a nm²", "note": "On the lowest proposed path DFT found no saddle, and its start relaxed straight to the products. Its own record lists doubts.", "rev-vdW-DF2": -0.11, "r²SCAN+rVV10": -0.25, "optB88-vdW": -0.05, "RPBE": 0.19}, {"member": "CO*, 6 in the cell, or 5.9 a nm²", "note": "Its own record lists doubts.", "rev-vdW-DF2": -0.46, "r²SCAN+rVV10": -0.59, "optB88-vdW": -0.31, "RPBE": -0.03}, {"member": "I*, 6 in the cell, or 5.9 a nm²", "note": "Its own record lists doubts.", "rev-vdW-DF2": -0.42, "r²SCAN+rVV10": -0.6, "optB88-vdW": -0.32, "RPBE": -0.09}, {"member": "CH3*, 7 in the cell, or 6.9 a nm²", "note": "Its own record lists doubts.", "rev-vdW-DF2": -0.39, "r²SCAN+rVV10": -0.53, "optB88-vdW": -0.34, "RPBE": -0.09}, {"member": "Cl*, 7 in the cell, or 6.9 a nm²", "note": "Its own record lists doubts.", "rev-vdW-DF2": 0.04, "r²SCAN+rVV10": -0.11, "optB88-vdW": 0.18, "RPBE": 0.45}, {"member": "H*, 8 in the cell, or 7.9 a nm²", "note": "Its own record lists doubts.", "rev-vdW-DF2": -0.39, "r²SCAN+rVV10": -0.55, "RPBE": -0.13}, {"member": "O*, 8 in the cell, or 7.9 a nm²", "note": "Its own record lists doubts.", "rev-vdW-DF2": -0.18, "r²SCAN+rVV10": -0.3, "optB88-vdW": -0.05, "RPBE": 0.06}, {"member": "CO*, 10 in the cell, or 9.8 a nm²", "note": "Its own record lists doubts.", "rev-vdW-DF2": -0.28, "r²SCAN+rVV10": -0.43, "optB88-vdW": -0.2, "RPBE": 0.11}, {"member": "NH*, 10 in the cell, or 9.8 a nm²", "note": "Its own record lists doubts. ", "rev-vdW-DF2": 0.02, "r²SCAN+rVV10": -0.18, "optB88-vdW": 0.14, "RPBE": 0.45}, {"member": "F*, 12 in the cell, or 11.8 a nm²", "note": "Its own record lists doubts.", "rev-vdW-DF2": 0.51, "r²SCAN+rVV10": 0.3, "optB88-vdW": 0.67, "RPBE": 0.99}, {"member": "O*, 12 in the cell, or 11.8 a nm²", "note": "Its own record lists doubts.", "rev-vdW-DF2": 0.19, "r²SCAN+rVV10": 0.01, "optB88-vdW": 0.3, "RPBE": 0.5}, {"member": "H*, 14 in the cell, or 13.8 a nm²", "note": "Its own record lists doubts.", "rev-vdW-DF2": -0.23, "r²SCAN+rVV10": -0.39, "optB88-vdW": -0.12, "RPBE": 0.04}]}]}